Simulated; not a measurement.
{"formula": "C2H8N4O4S2", "space_group": "P-1", "property": "orbital make-up of the electronic states", "method": {"name": "r²SCAN+rVV10, with Löwdin's projections of the states", "program": "our DFT code", "known_error": "In our tests on 61 crystals, our DFT code and VASP agreed within 0.05 eV on a centre and 1 point on a share nine times in ten, but another choice of orbitals often changes a share by 10 to 60% of itself, and typically moves a centre by 0.1 eV, or by 0.3 for an early metal's d and 0.7 for a metal's p."}, "notes": ["Our DFT code projects the states on free atoms' orbitals, made orthogonal by Löwdin's method, and our own script averages over energy, so counts and shares are approximate.", "A shell's centre is the mean energy of the middle 80% of its filled states, over all its element's atoms, and its marks are the means around their 10% and 90% points. Its count includes its share of the bonds, so a formally empty shell has one too.", "Energies are from the valence-band top, and states are counted down to −12 eV. A shell may have gaps between its marks, so its centre is a mean and needn't be a level. Weight in a distant band can pull a mark far out, and the centre too.", "The shares of the highest filled and the lowest empty state are means over any states that are degenerate with them. Those within 0.3 eV can differ, since a flatter band nearby can outweigh that state.", "The rest of the states lies in shells that aren't named, such as most elements' outer s, or in no orbital, as between the atoms.", "The remaining notes are on the crystal's structure and ground state.", "In a crystal of molecules, the gap in r²SCAN+rVV10 was typically 35 to 45% narrower than by G₀W₀ in our tests."], "caution": "Some of these results are doubtful; see the notes after them.", "values": {"filled_shells": {"C 2p": {"electrons_per_atom": 1.8, "centre_eV": -6.78, "lower_mark_eV": -10.1, "upper_mark_eV": -4.2}, "H 1s": {"electrons_per_atom": 0.4, "centre_eV": -8.55, "lower_mark_eV": -10.9, "upper_mark_eV": -6.2}, "O 2p": {"electrons_per_atom": 4.9, "centre_eV": -4.42, "lower_mark_eV": -8.7, "upper_mark_eV": -2.0}, "N 2p": {"electrons_per_atom": 3.8, "centre_eV": -6.1, "lower_mark_eV": -10.1, "upper_mark_eV": -1.6}, "S 3p": {"electrons_per_atom": 2.8, "centre_eV": -2.63, "lower_mark_eV": -8.1, "upper_mark_eV": -0.2}}, "shares_within_0.3_eV_of_the_valence_band_top_percent": {"S 3p": 85, "N 2p": 8, "C 2p": 2, "H 1s": 2, "O 2p": 1, "the rest": 4}, "shares_within_0.3_eV_of_the_conduction_band_bottom_percent": {"C 2p": 48, "N 2p": 29, "S 3p": 13, "H 1s": 1, "the rest": 9}, "shares_of_the_highest_filled_state_percent": {"S 3p": 85, "N 2p": 9, "H 1s": 1, "C 2p": 1, "the rest": 3}, "shares_of_the_lowest_empty_state_percent": {"C 2p": 48, "N 2p": 29, "S 3p": 12, "H 1s": 1, "the rest": 10}}, "structure": {"cell": {"a": 7.816, "b": 8.028, "c": 7.806, "alpha": 59.75, "beta": 66.17, "gamma": 88}, "sites": [["C", "2i", 0.0163, 0.0531, 0.2343], ["C", "2i", 0.2862, 0.2326, 0.2129], ["H", "2i", 0.0313, 0.7971, 0.2384], ["H", "2i", 0.0296, 0.3057, 0.2337], ["H", "2i", 0.2214, 0.8266, 0.7527], ["H", "2i", 0.2304, 0.0508, 0.7385], ["H", "2i", 0.2336, 0.9113, 0.2187], ["H", "2i", 0.2192, 0.4632, 0.2556], ["H", "2i", 0.4436, 0.4098, 0.232], ["H", "2i", 0.4652, 0.669, 0.345], ["O", "2i", 0.0314, 0.458, 0.7437], ["O", "2i", 0.3059, 0.5909, 0.7462], ["O", "2i", 0.3029, 0.3003, 0.7225], ["O", "2i", 0.3237, 0.6219, 0.4105], ["N", "2i", 0.0965, 0.9058, 0.2361], ["N", "2i", 0.1058, 0.2014, 0.2273], ["N", "2i", 0.1568, 0.9382, 0.7546], ["N", "2i", 0.3156, 0.3782, 0.2391], ["S", "2i", 0.2374, 0.4866, 0.6708], ["S", "2i", 0.4545, 0.1057, 0.1659]], "relaxed_in": "r²SCAN+rVV10", "starting_structure": "a measured one from the Crystallography Open Database"}, "ground_state": {"method": "r²SCAN+rVV10", "program": "our DFT code", "energy_above_hull_meV_per_atom": 68, "magnetic_order": "none"}, "notes_on_the_results": {"notes": ["What a shell has below the lowest energy that is counted, as in the 2s bands of N, O and F, is left out, so its count can be short. That limit may run through a band here, so the marks and centres of C 2p, H 1s and N 2p may depend on it.", "The remaining notes are on the crystal's structure and ground state.", "Its volume ends 6% smaller than in the measured structure from which it began. The calculation leaves out thermal and zero-point expansion."]}, "run_times": {"this_property": ["Our DFT code, r²SCAN+rVV10 single point with density of states (40 atoms, 4×4×4 k-mesh, 576-point k-mesh for the density of states): 73 s on 16 vCPUs (AMD EPYC)."]}}